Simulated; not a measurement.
{"formula": "KNaCdSnS4", "space_group": "I-4", "property": "band gap under pressure", "method": {"name": "r²SCAN+rVV10, from cells of slightly less and more volume with the shape and atoms relaxed, at 0 K", "program": "dft", "known_error": "In our tests of r²SCAN on nine mostly stiff crystals without moments, the gap's dE/d ln V was on average 1.0 eV from the measured one and its dE/dP 7 meV per GPa, though a soft crystal's error per GPa can be many times that."}, "notes": ["The slopes leave out spin–orbit coupling, which can change them.", "The remaining notes are on the crystal's structure and ground state.", "The gap in r²SCAN+rVV10 is typically 20 to 30% too narrow, by our tests."], "caution": "Some of these results are doubtful; see the notes after them.", "structure": {"cell": {"a": 7.009, "c": 8.46}, "sites": [["K", "2a", 0, 0, 0], ["Na", "2c", 0, 0.5, 0.25], ["Cd", "2d", 0, 0.5, 0.75], ["Sn", "2b", 0, 0, 0.5], ["S", "8g", 0.193, 0.2157, 0.6504]], "relaxed_in": "r²SCAN+rVV10", "starting_structure": "a calculated one from the Open Quantum Materials Database"}, "values": {"gap_slope_with_pressure_meV_per_GPa": 12.6, "gap_slope_with_log_volume_eV": -0.32, "least_direct_gap_slope_with_log_volume_eV": -0.32, "hydrostatic_bulk_modulus_GPa": 25.9}, "ground_state": {"method": "r²SCAN+rVV10", "program": "dft", "energy_above_hull_meV_per_atom": 11, "band_gap_eV": 2.42, "band_gap_with_spin_orbit_eV": 2.42, "magnetic_order": "none"}, "notes_on_the_results": {"notes": ["With 2% less and more volume (steps of 0.02 in ln V), and the shape and atoms relaxed, the pressure changes by +0.54 and −0.49 GPa, which is a bulk modulus of 25.9 GPa. Each 1% of volume changes a by 0.07% and c by 0.87%.", "The r²SCAN+rVV10 gap changes by +5 meV when squeezed and by −8 meV when stretched, so dE/d ln V is −0.32 eV and dE/dP is 12.6 meV per GPa.", "The gap stays direct, so the least direct gap has nearly the same slope.", "A slope of under 1 eV in the volume is within the method's error, so even its sign is unsure."]}, "run_times": {"this_property": ["r²SCAN+rVV10 relaxation in a fixed cell, 5 runs (8 atoms, 192 k-points): from 6 s (1 step) to 18 s (4 steps) on 16 vCPUs (Intel Xeon), summing to 54 s.", "r²SCAN+rVV10 single point with band energies, 3 runs (8 atoms, 4×4×4 k-mesh): from 13 s (bands at 27 k-points) to 14 s (bands at 34 k-points) on 4 vCPUs (Intel Xeon), summing to 40 s.", "Together these used 17 vCPU-minutes."]}}